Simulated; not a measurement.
{"formula": "ZrPo", "space_group": "P6_3/mmc", "property": "electric field gradients and quadrupole couplings", "method": {"name": "r²SCAN", "program": "dft", "known_error": "In our tests on 74 crystals, 83 quadrupole couplings of various elements lay typically 10% from the measured ones, and within 25% four times in five, though small ones can be far off."}, "notes": ["The gradients are for atoms at rest. Vzz is the tensor's principal value of largest size. A coupling is the size of eQVzz/h, for the isotope's tabulated quadrupole moment Q (Stone, IAEA, INDC(NDS)-0833, 2021).", "Spin–orbit coupling is left out, which can move the gradients at and beside Po. In our tests it moved some heavy elements' by next to nothing, and Bi's in Bi₂Se₃ by over half.", "We haven't compared a gradient at Po with measurement, so the known error doesn't cover it.", "The remaining notes are on the crystal's structure and ground state.", "A real form can lie above another if it is made at high pressure or temperature. DFT can also misrank two forms, as r²SCAN puts rutile above anatase, and hcp Co above bcc.", "Nearly all the compounds of Po from which the hull is built are copies of like elements' compounds, so a missing competing phase is likelier than usual."], "caution": "Some of these results are doubtful; see the notes after them.", "structure": {"cell": {"a": 3.837, "c": 8.207}, "sites": [["Zr", "2a", 0, 0, 0], ["Po", "2c", "1/3", "2/3", 0.25]], "relaxed_in": "r²SCAN", "starting_structure": "a measured one from the Crystallography Open Database"}, "values": {"sites": {"Zr": {"Vzz_1e21_V_per_m2": 0.68, "asymmetry": 0.0, "Vzz_axis": "along c", "isotope": "91Zr", "quadrupole_coupling_size_MHz": 2.91, "highest_NQR_line_MHz": 0.874}, "Po": {"Vzz_1e21_V_per_m2": 16.8, "asymmetry": 0.0}}}, "ground_state": {"method": "r²SCAN", "program": "dft", "energy_above_hull_meV_per_atom": 212, "magnetic_order": "none"}, "notes_on_the_results": {"notes": ["At Po, a coarser mesh of k-points may change the gradient by up to a quarter, or by 0.04 × 10²¹ V/m² where it is small.", "The remaining notes are on the crystal's structure and ground state.", "The crystal's relaxation moved far from the starting structure.", "Its volume ends 8% larger and its cell's c ends 19% longer than in the measured structure from which it began, which is beyond the usual error.", "The crystal lies 212 meV per atom above another structure of this formula, one built by analogy with a form of ZrS, in space group P4/nmm."]}, "run_times": {"this_property": ["r²SCAN single point with electric field gradients (4 atoms, 11,774 k-points): 14 s on 16 vCPUs (AMD EPYC).", "r²SCAN single point with electric field gradients (4 atoms, 4,410 k-points): 20 s on 4 vCPUs (AMD EPYC).", "Together these used 5.1 vCPU-minutes."]}}